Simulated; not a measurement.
{"formula": "Ba4YbMn3O12", "space_group": "R-3m", "property": "Bader charges", "method": {"name": "r²SCAN+U (U = 1.7 eV on Mn), with Bader's analysis of the density", "program": "our DFT code", "known_error": "In our tests on over 100 crystals, our DFT code's and VASP's mean charges of an element differed by 0.01 e in the median, and by about 0.3 e at most, in perchlorates, where our DFT code's match a calculation with all the electrons."}, "notes": ["Sites are numbered by element in the order of the structure's list, and are given only where an element's atoms differ by 0.05 e or more.", "A Bader charge is not an oxidation state: in a salt it's usually smaller, and in an alloy it also counts how the atoms share the space.", "Our own script averages the atoms' charges, and gives any maximum of the density on a bond between two like atoms of a non-metal or metalloid to those atoms.", "Electrons between the atoms, as in an electride, count as an atom's unless the density has a maximum there.", "The values leave out spin–orbit coupling.", "The remaining notes are on the crystal's structure and ground state.", "r²SCAN binds trivalent Yb too weakly, by about 0.6 eV for each Yb atom beyond its usual error, and divalent YbCl₂ by 0.4, in our tests against measurement. It also puts Yb's filled 4f levels too high, which narrows the gap of a compound of divalent Yb or closes it.", "r²SCAN+U can choose the wrong magnetic order, or give one to a crystal that really has none."], "caution": "The crystal's structure or ground state is in some doubt; see the notes after the results.", "structure": {"cell": {"a": 5.783, "c": 28.255}, "sites": [["Ba", "6c", 0, 0, 0.1296], ["Ba", "6c", 0, 0, 0.2843], ["Yb", "3a", 0, 0, 0], ["Mn", "3b", 0, 0, 0.5], ["Mn", "6c", 0, 0, 0.4108], ["O", "18h", 0.1461, 0.8539, 0.4573], ["O", "18h", 0.158, 0.842, 0.623]], "relaxed_in": "r²SCAN+U (U = 1.7 eV on Mn)", "starting_structure": "a guess, made by putting other elements into another crystal's structure, and relaxing or resizing it with learned potentials"}, "values": {"mean_charges_e": {"Ba": 1.61, "Yb": 2.19, "Mn": 1.96, "O": -1.21}, "charges_of_unlike_sites_e": {"O1": -1.19, "O2": -1.23}, "mean_basin_volumes_Å3": {"Ba": 22.2, "Yb": 11.1, "Mn": 6.5, "O": 12.8}}, "ground_state": {"method": "r²SCAN+U", "program": "our DFT code", "energy_above_hull_meV_per_atom": 0, "magnetic_order": "ferrimagnetic"}, "notes_on_the_results": {"notes": ["The remaining notes are on the crystal's structure and ground state.", "A distortion to a lower symmetry strains the crystal by up to 0.6% and shifts atoms by up to 0.10 Å, which is averaged out in the structure that is given.", "The crystal comes out as a metal with its U, which suits insulators: a U favours moments, and an order of charges or orbitals that would open a gap can be missed."]}, "run_times": {"this_property": ["Our DFT code, r²SCAN+U single point with Bader charges (40 atoms, 196 k-points, spin-polarised): 22 min on 16 vCPUs (Intel Xeon)."]}}